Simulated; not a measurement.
{"formula": "Ce2SnS5", "space_group": "Pbam", "property": "magnetic moments under pressure", "method": {"name": "r²SCAN, from cells of slightly less and more volume with the shape and atoms relaxed, at 0 K", "program": "dft", "known_error": "In our tests of r²SCAN on three strongly magnetic metals, the net moment's fall with pressure was within 12% of the measured one in two of them, but three times too small in YFe₂, and in 29 crystals whose d ln m/d ln V was 1 or more, another meta-GGA found no magnetic order in half, and typically differed by a factor of two in the rest."}, "notes": ["The values leave out spin–orbit coupling.", "The remaining notes are on the crystal's structure and ground state.", "r²SCAN leaves the 4f electron of trivalent Ce at the Fermi level, which can make an insulator a metal. A partly filled 4f shell has several states in r²SCAN, and a calculation can end in one that is up to 0.1 eV per atom above the lowest.", "r²SCAN can give a metal moments that are too large, or that the real one lacks, and can choose the wrong order."], "caution": "Some of these results are doubtful; see the notes after them.", "structure": {"cell": {"a": 7.896, "b": 11.331, "c": 3.975}, "sites": [["Ce", "4g", 0.0644, 0.33, 0], ["Sn", "2b", 0, 0, 0.5], ["S", "2d", 0, 0.5, 0.5], ["S", "4g", 0.1844, 0.0751, 0], ["S", "4h", 0.151, 0.7995, 0.5]], "relaxed_in": "r²SCAN", "starting_structure": "a calculated one from the Materials Project"}, "values": {"log_moment_slope_with_log_volume": 0.19, "hydrostatic_bulk_modulus_GPa": 72.9}, "ground_state": {"method": "r²SCAN", "program": "dft", "energy_above_hull_meV_per_atom": 0, "magnetic_order": "ferromagnetic", "kind_of_order_is_decided_in_this_method": false}, "notes_on_the_results": {"notes": ["With 2% less and more volume (steps of 0.02 in ln V), and the shape and atoms relaxed, in the same magnetic order, the pressure changes by +1.55 and −1.37 GPa, which is a bulk modulus of 72.9 GPa. Each 1% of volume changes a by 0.45%, b by 0.43% and c by 0.12%.", "The integral of the spin density's size, which is 0.27 μB per atom, changes by −0.46% when squeezed and by +0.29% when stretched, so d ln m/d ln V is 0.19. The net moment changes by −0.002 and 0.000 μB per formula unit.", "Its elastic constants didn't settle whether the structure is mechanically stable, and these results are for it with its symmetry kept.", "The remaining notes are on the crystal's structure and ground state.", "The magnetic order is undecided, since no other order was obtained on this structure."]}, "run_times": {"this_property": ["r²SCAN relaxation in a fixed cell, with its SCF unconverged (64 atoms, 80 k-points, spin-polarised): 57 min on 16 vCPUs (AMD EPYC).", "r²SCAN relaxation in a fixed cell (64 atoms, 80 k-points, spin-polarised, 6 steps): 3.6 h on 32 vCPUs (Intel Xeon).", "r²SCAN relaxation in a fixed cell, 7 runs (64 atoms, 80 k-points, spin-polarised): from 85 min (5 steps) to 1.8 h (6 steps) on 16 vCPUs (AMD EPYC), summing to 11 h.", "Together these used 307 vCPU-hours."]}}